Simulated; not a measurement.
{"material": "amorphous Sb₄₃Te₅₇", "family": "infrared chalcogenide glasses", "design": {"base": "Te", "second": "Sb", "second_percent": 43, "third": null, "third_percent": 0, "fourth": null, "fourth_percent": 0}, "nominal_atomic_percent": {"Sb": 43.0, "Te": 57.0}, "method": "One cell of this glass, which learned potentials quenched from the melt and DFT then relaxed. One cell's values scatter about the glass's. The melts were cooled under a load, which was chosen to bring six trial glasses near their measured densities. So fast a quench leaves more disorder than a real glass has, and the composition may really crystallise or unmix. VASP then calculated the cells in r²SCAN+rVV10 at one k-point, without spin. A cell counts as relaxed if no force is over 0.15 eV/Å. A learned potential proposes how the ions follow a strain or a field, and directions in which it slides are pinned. That can leave one cell's modulus a fifth too high. The moduli are Voigt's averages, an upper bound. Neighbours are counted within 0.4 Å of the sum of their covalent radii but not across four-membered rings, and their means are over the atoms. The mean bond length averages each kind of bond's median. The formation energy is from the elements' crystals and molecules, whose runs had their own cutoff and k-meshes, with no correction. The electrons' responses are plain r²SCAN's. The spectrum is of independent electrons on a finer mesh, with the empty bands raised by HSE06's shift. Tauc's line is fitted where α is 100,000 to 400,000 per cm. The index is at 1550 nm, from that spectrum alone. The index leaves out the defects' absorption, below the Tauc gap or under 0.25 eV in r²SCAN. A nearly gapless cell's index can be a fifth from the others'.", "check_against_measurements": {"summary": "Against measurements on chalcogenide films and glasses, this method's mean error, and its root-mean-square error in a change, were: density 3% low and 4% (32 cases, and 1 with no value); Young's modulus 14% low and 20% (32 cases); index 7% high and 11% (18 cases); dielectric constant κ 4% high and 24% (8 cases, and 2 with no value); Tauc gap 22% low and 29% (27 cases). Over amorphous materials of all sorts, they were 1% high and 2% for 50 bond lengths, and 1% high and 13% for 53 coordination numbers. Between like materials the Tauc gap did no better than predicting no change. There were too few cases to judge dielectric constant κ. No formation energy or thermal conductivity was compared.", "properties": {"density": {"bar": "met", "least_change_taken_as_resolved": "10%"}, "Young's modulus": {"bar": "missed, with an error in a change of 20%, against a bar of 13% and 44% for predicting no change", "least_change_taken_as_resolved": "22%"}, "refractive index": {"bar": "missed, with an error in a change of 11%, against a bar of 3.5% and 22% for predicting no change", "least_change_taken_as_resolved": "13%"}, "mean bond length": {"bar": "missed, with an error in a change of 2.7% among films, against a bar of 2% and 22% for predicting no change", "least_change_taken_as_resolved": "4%"}, "mean coordination number": {"bar": "missed, with an error in a change of 13% (15% among films), against a bar of 10% and 69% for predicting no change", "least_change_taken_as_resolved": "17%"}}, "failed": {"Tauc gap, between like materials": "an error in a change of 29%, against a bar of 9% and 24% for predicting no change"}}, "atoms_in_the_cell": {"Sb": 42, "Te": 56}, "density_g_per_cm3": 5.839, "youngs_modulus_gpa": 21.657, "mean_coordination": 2.714, "mean_bond_length_angstrom": 2.902, "formation_energy_ev_per_atom": 0.011, "refractive_index": 4.969, "tauc_gap_ev": 0.714, "bulk_modulus_gpa": 18.497, "shear_modulus_gpa": 8.299, "hse06_gap_between_levels_at_gamma_ev": 0.732, "failures": ["It gave no response to a field. Its Born charges missed their sum rule by over 0.1 e an atom, as a stalled run's can, and it is left out."], "structure_from_the_learned_potential": {"cubic_cell_side_angstrom": 14.913, "positions_angstrom": {"Sb": [[9.994, 8.847, 12.336], [0.531, 12.046, 3.526], [13.724, 9.379, 8.358], [14.575, 5.437, 12.674], [13.21, 0.135, 10.735], [14.702, 13.741, 7.15], [11.354, 4.356, 10.756], [9.636, 14.77, 3.848], [2.518, 3.789, 0.12], [5.82, 12.02, 12.955], [9.393, 13.048, 10.973], [3.659, 11.003, 1.507], [12.959, 10.376, 3.253], [10.739, 8.242, 5.918], [13.708, 8.182, 12.071], [5.186, 3.319, 6.29], [2.614, 14.421, 10.856], [7.04, 2.888, 0.743], [9.668, 1.888, 7.64], [10.075, 5.388, 14.077], [4.722, 7.115, 1.856], [1.586, 0.452, 2.31], [6.385, 4.428, 11.713], [12.064, 11.802, 13.998], [9.291, 4.418, 1.864], [2.083, 8.686, 5.143], [2.178, 3.477, 12.153], [6.879, 11.31, 7.679], [13.975, 4.705, 9.581], [7.392, 9.895, 1.459], [5.991, 6.871, 7.121], [6.134, 8.53, 10.904], [9.2, 10.859, 3.535], [11.842, 2.745, 4.561], [3.791, 12.94, 6.742], [6.052, 0.507, 9.665], [12.377, 3.749, 13.41], [0.817, 5.238, 6.814], [5.338, 0.618, 3.125], [2.131, 10.555, 11.795], [0.169, 4.552, 2.83], [3.488, 6.277, 8.492]], "Te": [[10.675, 1.633, 10.416], [7.156, 14.481, 12.361], [0.361, 13.22, 0.925], [12.333, 5.171, 2.943], [4.738, 9.31, 7.911], [6.287, 12.559, 0.861], [12.426, 10.869, 10.893], [5.85, 0.587, 6.473], [3.915, 0.804, 0.602], [14.88, 2.961, 5.279], [2.24, 0.226, 7.551], [4.729, 2.155, 12.204], [11.409, 12.382, 1.957], [0.891, 8.319, 9.953], [7.159, 3.213, 9.233], [12.022, 7.306, 9.247], [11.834, 12.99, 9.032], [8.079, 9.248, 5.79], [3.468, 13.424, 3.776], [7.766, 6.888, 9.308], [3.155, 12.914, 13.39], [7.451, 6.906, 2.577], [0.381, 9.803, 13.861], [14.731, 2.439, 0.978], [8.577, 10.491, 9.796], [3.966, 6.536, 11.268], [8.869, 0.244, 1.019], [1.046, 6.275, 0.124], [11.495, 0.129, 6.481], [9.215, 5.648, 5.927], [14.193, 14.441, 4.426], [4.691, 12.378, 9.672], [0.502, 12.567, 10.538], [7.513, 13.095, 4.524], [3.863, 2.947, 3.775], [8.464, 2.925, 13.199], [11.004, 2.015, 1.315], [14.336, 7.731, 5.837], [3.028, 5.994, 4.947], [14.36, 2.012, 8.685], [7.609, 7.502, 13.192], [10.693, 8.239, 3.077], [3.132, 3.451, 8.244], [11.398, 4.312, 6.96], [0.763, 1.091, 12.651], [4.491, 8.944, 14.547], [5.284, 9.804, 3.504], [8.327, 14.154, 8.504], [9.27, 11.184, 13.75], [1.292, 11.357, 6.741], [8.729, 2.458, 4.578], [1.446, 9.069, 2.444], [11.745, 14.477, 13.321], [11.668, 8.009, 14.482], [11.98, 11.143, 5.744], [5.187, 5.054, 14.723]]}}, "structure_relaxed_by_dft": {"cubic_cell_side_angstrom": 15.163, "positions_angstrom": {"Sb": [[10.172, 9.027, 12.376], [0.776, 12.137, 3.588], [14.091, 9.261, 8.43], [14.85, 5.609, 13.279], [13.331, 15.065, 10.962], [14.278, 13.431, 6.999], [11.317, 4.317, 11.422], [9.641, 14.994, 3.961], [2.758, 3.799, 0.289], [6.069, 12.094, 13.446], [9.338, 13.485, 11.366], [3.859, 11.136, 1.584], [13.066, 11.039, 3.367], [10.946, 8.211, 5.924], [14.093, 8.331, 12.485], [5.326, 3.292, 6.133], [2.452, 14.808, 10.984], [7.243, 2.8, 0.684], [9.826, 2.005, 7.651], [10.124, 5.457, 14.529], [4.968, 7.191, 1.857], [1.499, 0.316, 2.191], [6.519, 4.594, 11.763], [12.365, 11.885, 14.245], [9.52, 4.197, 1.988], [2.068, 8.633, 5.374], [2.386, 3.684, 12.518], [6.834, 11.772, 7.952], [13.786, 5.372, 10.308], [7.597, 9.919, 1.689], [6.272, 7.21, 7.062], [6.186, 8.625, 11.023], [9.301, 11.154, 3.74], [12.373, 2.746, 4.699], [3.39, 13.608, 7.167], [6.106, 0.734, 9.586], [12.566, 3.95, 14.027], [0.954, 4.859, 6.85], [5.268, 0.467, 2.752], [2.265, 10.712, 11.938], [0.273, 4.467, 2.764], [3.658, 6.423, 8.258]], "Te": [[11.044, 1.66, 10.49], [7.043, 14.667, 12.681], [0.451, 13.203, 0.903], [12.731, 5.153, 2.98], [4.9, 9.555, 7.899], [6.476, 12.707, 1.018], [12.739, 10.841, 11.108], [5.66, 0.546, 6.665], [3.77, 0.766, 0.366], [0.08, 2.548, 5.254], [1.589, 0.361, 8.239], [4.893, 2.334, 12.363], [11.425, 12.789, 1.803], [0.911, 8.213, 10.117], [7.182, 3.391, 9.191], [12.059, 7.339, 9.241], [11.933, 13.01, 9.472], [8.457, 9.58, 6.019], [3.472, 13.607, 3.861], [7.918, 7.126, 9.37], [3.347, 12.855, 13.578], [7.709, 6.96, 2.508], [0.655, 9.849, 14.101], [15.057, 2.394, 0.846], [8.431, 10.992, 10.189], [4.145, 6.53, 11.161], [8.964, 0.261, 1.086], [1.011, 6.311, 0.524], [11.628, 0.191, 6.527], [9.588, 5.761, 5.551], [14.406, 14.493, 4.302], [4.692, 12.796, 9.656], [0.518, 12.722, 10.908], [7.481, 13.258, 4.581], [3.872, 2.765, 3.722], [8.693, 3.081, 13.416], [11.215, 1.898, 1.383], [14.594, 7.706, 5.96], [3.197, 6.019, 4.975], [14.241, 3.241, 8.564], [7.776, 7.668, 13.25], [11.397, 8.71, 3.13], [3.278, 3.545, 8.169], [11.695, 4.446, 6.95], [0.848, 1.303, 12.696], [4.686, 9.097, 14.868], [5.455, 9.88, 3.575], [8.474, 14.56, 8.683], [9.567, 11.429, 13.814], [1.219, 11.476, 6.849], [8.634, 2.348, 4.808], [1.582, 9.249, 2.652], [12.18, 14.659, 13.509], [11.864, 8.314, 14.588], [12.216, 11.608, 5.968], [5.33, 5.116, 14.933]]}}, "run_times": ["melt and quench on a learned NEP in LAMMPS, and an anneal on PET-MAD-S 1.6, 6 runs (98 to 102 atoms): 1,034 to 1,215 s each on 4 vCPUs (AMD EPYC).", "r²SCAN+rVV10 relaxation in VASP, 6 runs (98 to 102 atoms): 799 to 2,122 s each on 16 vCPUs (AMD EPYC, Intel Xeon).", "r²SCAN response to a field in VASP (98 atoms): 10,219 s on 16 vCPUs (AMD EPYC).", "r²SCAN+rVV10 elastic constants in VASP, 6 runs (98 to 102 atoms): 957 to 1,372 s each on 16 vCPUs (AMD EPYC, Intel Xeon).", "HSE06 levels in VASP, 4 runs (98 to 102 atoms): 155 to 218 s each on 16 vCPUs (AMD EPYC, Intel Xeon).", "r²SCAN optical spectrum in VASP, 4 runs (98 to 102 atoms): 368 to 546 s each on 16 vCPUs (AMD EPYC, Intel Xeon).", "r²SCAN response to a field in VASP, with no result, 3 runs: 78 to 6,111 s each on 16 vCPUs (AMD EPYC, Intel Xeon)."]}